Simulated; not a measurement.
{"formula": "K2NaUCl6", "space_group": "P2_1/c", "property": "Bader charges", "method": {"name": "r²SCAN+U (U = 1 eV on uranium), with Bader's analysis of the density", "program": "our DFT code", "known_error": "In our tests on over 100 crystals, our DFT code's and VASP's mean charges of an element differed by 0.01 e in the median, and by about 0.3 e at most, in perchlorates, where our DFT code's match a calculation with all the electrons."}, "notes": ["A Bader charge is not an oxidation state: in a salt it's usually smaller, and in an alloy it also counts how the atoms share the space.", "Our own script averages the atoms' charges, and gives any maximum of the density on a bond between two like atoms of a non-metal or metalloid to those atoms.", "The values leave out spin–orbit coupling.", "The remaining notes are on the crystal's structure and ground state.", "The ground state's moments on uranium are the spins alone, without the orbital moments that spin–orbit coupling brings. The real moments on uranium, and their order, may be quite different, or they may vanish.", "In our tests on UO₂, CeO₂ and CeF₃, the gap in r²SCAN+U was about 1 to 3 eV too narrow (against the measured gaps in Chen and Kaltsoyannis, J. Phys. Chem. C 126, 11426, 2022; Lukens et al., Chemical Science, 2023; and Itoh et al., Journal of Luminescence, 2009).", "With spin–orbit coupling a gap in r²SCAN+U is usually too narrow, so it needn't be nearer the real one than the gap without.", "r²SCAN+U can choose the wrong magnetic order, or give one to a crystal that really has none."], "caution": "The crystal's structure or ground state is in some doubt; see the notes after the results.", "values": {"mean_charges_e": {"K": 0.88, "Na": 0.89, "U": 2.12, "Cl": -0.79}, "mean_basin_volumes_Å3": {"K": 22.2, "Na": 9.3, "U": 21.6, "Cl": 36.7}}, "structure": {"cell": {"a": 7.304, "b": 7.73, "c": 12.662, "beta": 123.8}, "sites": [["K", "4e", 0.2172, 0.0756, 0.7447], ["Na", "2a", 0, 0, 0], ["U", "2d", 0.5, 0, 0.5], ["Cl", "4e", 0.1388, 0.1951, 0.4445], ["Cl", "4e", 0.2489, 0.702, 0.4391], ["Cl", "4e", 0.3655, 0.0387, 0.2496]], "relaxed_in": "r²SCAN+U (U = 1 eV on uranium)", "starting_structure": "a calculated one from the Alexandria database"}, "ground_state": {"method": "r²SCAN+U", "program": "our DFT code", "energy_above_hull_meV_per_atom": 27, "magnetic_order": "ferromagnetic", "kind_of_order_is_decided_in_this_method": false}, "notes_on_the_results": {"notes": ["The remaining notes are on the crystal's structure and ground state.", "The magnetic order is undecided, since the lowest states are too close to rank with confidence. The spins lie 7.3 Å or more apart and hardly couple, so they would be paramagnetic at all but the lowest temperatures."]}, "run_times": {"this_property": ["Our DFT code, r²SCAN+U single point with Bader charges (20 atoms, 72 k-points, spin-polarised): 58 s on 16 vCPUs (Intel Xeon)."]}}